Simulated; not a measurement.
{"formula": "Ag3Au6Ge", "space_group": "P2_1/m", "property": "electric field gradients and quadrupole couplings", "method": {"name": "r²SCAN", "program": "dft", "known_error": "In our tests on 74 crystals, 83 quadrupole couplings of various elements lay typically 10% from the measured ones, and within 25% four times in five, though small ones can be far off."}, "notes": ["Spin–orbit coupling is left out, which can move the gradients at and beside Au. In our tests it moved some heavy elements' by next to nothing, and Bi's in Bi₂Se₃ by over half."], "caution": "Some of these results are doubtful; see the notes after them.", "values": {"sites": null}, "structure": {"cell": {"a": 7.691, "b": 4.801, "c": 10.019, "beta": 108.83}, "sites": [["Ag", "2e", 0.0981, 0.25, 0.232], ["Ag", "2e", 0.2989, 0.25, 0.033], ["Ag", "2e", 0.695, 0.25, 0.6317], ["Au", "2e", 0.0944, 0.25, 0.7307], ["Au", "2e", 0.2856, 0.25, 0.5306], ["Au", "2e", 0.4943, 0.25, 0.3346], ["Au", "2e", 0.5019, 0.25, 0.8337], ["Au", "2e", 0.6988, 0.25, 0.1322], ["Au", "2e", 0.9, 0.25, 0.932], ["Ge", "2e", 0.8751, 0.25, 0.4197]], "relaxed_in": "r²SCAN", "starting_structure": "a calculated one from the Alexandria database"}, "ground_state": {"method": "r²SCAN", "program": "dft", "energy_above_hull_meV_per_atom": 58, "magnetic_order": "none"}, "notes_on_the_results": {"notes": ["The gradients are for atoms at rest. Vzz is the tensor's principal value of largest size, in 10²¹ V/m², and η its asymmetry. C_Q is the size of eQVzz/h, for ¹⁹⁷Au, which has spin 3/2 and Q = +547 mb (Stone, IAEA, INDC(NDS)-0833, 2021). A site's number counts its element's sites in the structure's order. None is given as a value, since a gradient at Au didn't settle.", "At Au1, Vzz = −8.46 towards a neighbouring Au and η = 0.22, so ¹⁹⁷Au has C_Q = 112 MHz and its NQR line at 56.4 MHz. A coarser mesh of k-points changes it by 6%.", "At Au2, Vzz = −8.15 towards a neighbouring Au and η = 0.24, so ¹⁹⁷Au has C_Q = 108 MHz and its NQR line at 54.4 MHz. A coarser mesh of k-points changes it by 6%.", "At Au3, Vzz = −4.32 towards a neighbouring Au and η = 0.76, so ¹⁹⁷Au has C_Q = 57.1 MHz and its NQR line at 31.2 MHz. A coarser mesh of k-points changes it by 13%.", "The gradient at Au4 didn't settle, since its Vzz of about +1.13 changes by 0.34 on a coarser mesh of k-points.", "The gradient at Au5 didn't settle, since its Vzz of about −3.18 changes by 0.81 on a coarser mesh of k-points.", "At Au6, Vzz = −5.18 at 19° to its shortest bond (to Au) and η = 0.36, so ¹⁹⁷Au has C_Q = 68.5 MHz and its NQR line at 35.0 MHz. A coarser mesh of k-points changes it by 13%.", "By Löwdin's projections, Au1's d orbitals hold 9.74 electrons, and dxy + dx²−y² − (dxz + dyz)/2 − dz² is −0.01, with z along the axis of Vzz; Au2's d orbitals hold 9.72 electrons, and dxy + dx²−y² − (dxz + dyz)/2 − dz² is −0.01, with z along the axis of Vzz; Au6's d orbitals hold 9.80 electrons, and dxy + dx²−y² − (dxz + dyz)/2 − dz² is +0.01, with z along the axis of Vzz. These counts move charge from anions to cations, so they compare only between sites with like neighbours, and to about 0.03 electron. A positive imbalance makes Vzz more positive, but uneven p orbitals, which aren't counted, often outweigh it.", "Vzz at other sites: Ag1 +2.09 (with η = 0.95, so of unsure sign), Ag2 +1.05, Ag3 +1.13, Ge −2.66.", "At another element's site that isn't called unsure, a coarser mesh of k-points may change the gradient by up to a quarter, or by 0.04 × 10²¹ V/m² where it is small."]}, "run_times": {"this_property": ["r²SCAN single point with electric field gradients, 2 runs (20 atoms, 800 eV cutoff): 1.7 min (240 k-points) and 4.3 min (560 k-points) on 16 vCPUs (Intel Xeon).", "r²SCAN single point (20 atoms, 240 k-points): 76 s on 16 vCPUs (Intel Xeon).", "Together these used 1.9 vCPU-hours."]}}